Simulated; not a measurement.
{"formula": "Pd3Pt4In2", "space_group": "C2/m", "property": "plasma frequency and Fermi velocity", "method": {"name": "r²SCAN", "program": "The DFT code and BoltzTraP2 26.3.1", "known_error": "In our tests on 28 metals, its plasma frequencies missed the measured ones by 13% in the median and were mostly too high, most of all in the magnets Fe and FeSn, at 1.7 and 2.6 times the measured."}, "notes": ["BoltzTraP2 interpolated the bands from 2921 irreducible k-points. The sums over the Fermi surface are at 300 K, without spin–orbit coupling. The plasma frequency is Drude's, unscreened. All electrons are taken to have one mean free path λ, which isn't calculated. Correlations that make electrons heavier are left out."], "structure": {"cell": {"a": 8.953, "b": 4.023, "c": 8.433, "beta": 108.6}, "sites": [["Pd", "2a", 0, 0, 0], ["Pd", "4i", 0.3357, 0, 0.4475], ["Pt", "4i", 0.0024, 0, 0.6651], ["Pt", "4i", 0.3333, 0, 0.1106], ["In", "4i", 0.3338, 0, 0.776]], "relaxed_in": "r²SCAN", "starting_structure": "a calculated one from the Alexandria database"}, "values": {"plasma_frequency_eV": 4.67, "rms_fermi_velocity_1e5_m_per_s": 5.19, "resistivity_times_mean_free_path_1e-16_ohm_m2": 12.7, "lowest_plasma_frequency_eV": 4.23, "highest_plasma_frequency_eV": 5.31, "resistivity_times_mean_free_path_along_best_axis_1e-16_ohm_m2": 10.7, "resistivity_times_mean_free_path_along_worst_axis_1e-16_ohm_m2": 14.1}, "ground_state": {"method": "r²SCAN", "program": "dft", "energy_above_hull_meV_per_atom": 18, "magnetic_order": "none"}, "notes_on_the_results": {"notes": ["The plasma frequency is 5.31 eV at 12° from [10−1], 4.40 at 16° from [101] and 4.23 along b, with a root mean square of 4.67. On their own k-mesh, these sums have 0.50 states per eV and atom at the Fermi level.", "The resistivity times λ is 10.7 × 10⁻¹⁶ Ω m² at 11° from [10−1] and 14.1 across that direction, with a harmonic mean of 12.7."]}, "run_times": {"this_property": ["r²SCAN single point with band energies, 10 runs (9 atoms, 320 k-points): from 14 s (bands at 163 k-points) to 22 s (bands at 320 k-points) on 16 vCPUs (AMD EPYC), summing to 3.2 min.", "BoltzTraP2, band interpolation and Boltzmann transport, 4 runs (9 atoms, 7 bands): from 8 s (163 irreducible k-points) to 75 s (2,921 irreducible k-points) on 4 vCPUs (AMD EPYC), summing to 1.9 min.", "Together these used 59 vCPU-minutes."]}}